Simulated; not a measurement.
{"formula": "LiCd4F10", "space_group": "C2/m", "property": "relaxed structure and formation energy", "method": {"name": "r²SCAN", "program": "dft", "known_error": "On oxides and halides in our tests, it missed measured formation enthalpies by 0.07 eV per atom and volumes by 1% on average. Its competing phases and elements may have used any of our builds. Put on one zero, their energies agreed within 0.13 meV per atom in nine of ten, but about one magnetic run in fifty ended in another state."}, "notes": ["A learned potential took the relaxation's first steps, and DFT finished it. No distortion of lower symmetry was looked for, except any that an order of spins or orbitals brings, so the crystal may be unstable against one.", "The hull is built from a list of measured and predicted phases of these elements, in the same method. Most of those were relaxed by a learned potential and then loosely by DFT, which in a few left the potential's cell as it was.", "A label such as Cd1 counts that element's sites, in the structure's order.", "The formation energy is relative to bcc Li, hcp Cd and F₂ molecules.", "Our list of phases has no other structure of this formula, so none was compared.", "Where the moments lie on non-metals, the gap in r²SCAN can be far narrower than a hybrid functional's.", "r²SCAN can choose the wrong magnetic order, or give one to a crystal that really has none."], "caution": "Some of these results are doubtful; see the notes after them.", "values": {"formation_energy_eV_per_atom": -2.389, "energy_above_hull_meV_per_atom": 34, "cohesive_energy_eV_per_atom": 3.36, "band_gap_eV": 1.75, "gap_is_direct": false, "least_direct_gap_eV": 1.82, "density_g_per_cm3": 5.78, "volume_Å3_per_atom": 12.38, "magnetic_order": "ferromagnetic", "kind_of_order_is_decided_in_this_method": false, "net_moment_μB_per_formula_unit": 1.0, "dimensions_of_bonding": 3, "is_polar": false, "nearest_neighbours_Å": {"F–F": 1.93, "Li–F": 1.96, "Cd–F": 2.33}, "neighbours": {"Li": "8 F (2 at 1.96, 4 at 2.12 and 2 at 2.45 Å)", "Cd1 and Cd2": "8 F at 2.33 to 2.35 Å [CdF₈ cube]", "F1": "1 Li at 1.96 Å and 3 Cd (2 at 2.33 and 1 at 2.35 Å)", "F2, F3 and F5": "4 Cd at 2.33 to 2.34 Å", "F4": "1 F at 1.93 Å, 3 Li (2 at 2.12 and 1 at 2.45 Å) and 1 Cd at 2.35 Å"}, "shortest_distances_of_other_pairs_Å": {"Li–Cd": 3.43, "Li–Li": 3.79, "Cd–Cd": 3.79}, "lowest_mixture_of_other_formulas": [{"formula": "CdF2", "space_group": "Fm-3m", "share_of_atoms": 0.8, "formation_energy_eV_per_atom": -2.495, "structure_is_from": "the Materials Project"}, {"formula": "LiF", "space_group": "Fm-3m", "share_of_atoms": 0.133, "formation_energy_eV_per_atom": -3.171, "structure_is_from": "the Materials Project"}, {"formula": "F2", "space_group": "C2/c", "share_of_atoms": 0.067, "formation_energy_eV_per_atom": -0.048, "structure_is_from": "the Materials Project"}], "energy_above_that_mixture_meV_per_atom": 34}, "structure": {"cell": {"a": 6.592, "b": 3.786, "c": 14.956, "beta": 95.85}, "sites": [["Li", "2a", 0, 0, 0], ["Cd", "4i", 0.1914, 0, 0.6051], ["Cd", "4i", 0.4258, 0, 0.1849], ["F", "4i", 0.0787, 0, 0.1302], ["F", "4i", 0.1541, 0, 0.4477], ["F", "4i", 0.2288, 0, 0.7625], ["F", "4i", 0.3736, 0, 0.027], ["F", "4i", 0.4631, 0, 0.3422]], "relaxed_in": "r²SCAN", "before_relaxation": {"source": "a calculated one from the Alexandria database", "space_group": "R-3m", "cell": {"a": 3.864, "c": 45.508}, "sites": [["Li", "3a", 0, 0, 0], ["Cd", "6c", 0, 0, 0.2016], ["Cd", "6c", 0, 0, 0.3951], ["F", "6c", 0, 0, 0.044], ["F", "6c", 0, 0, 0.1492], ["F", "6c", 0, 0, 0.2541], ["F", "6c", 0, 0, 0.3434], ["F", "6c", 0, 0, 0.4473]]}}, "notes_on_the_results": {"notes": ["The crystal's relaxation began in space group R-3m with 15 atoms in the primitive cell, and didn't keep that symmetry.", "Through its 8 F, Li shares edges with 6 Li and 6 Cd. Through its 8 F, Cd1 shares edges with 12 Cd. Through its 8 F, Cd2 shares edges with 3 Li and 9 Cd.", "The magnetic order is undecided, since an order that lay near or below parallel spins in rougher runs has no final run on this structure.", "The band gap is indirect, from a point near k = (0.71, 0.25, −0.38) to a point near k = (0.31, 0, −0.53). Both edges of the gap belong to the minority spin. The least direct gap within one spin lies at a point near k = (0.73, 0.2, −0.37). Here k is in the reciprocal axes of the conventional cell."]}, "run_times": {"relaxation_and_ground_state": ["The learned potential PET-MAD, first guess at the structure, which DFT may not use (15 atoms): 10 s on 4 vCPUs (AMD EPYC).", "r²SCAN single point, 6 runs (15 atoms): from 8 s (121 k-points, light settings) to 23 s (64 k-points, spin-polarised) on 4 vCPUs (Intel Xeon), summing to 86 s.", "r²SCAN single point, 16 runs (spin-polarised): from 12 s (30 atoms, 64 k-points, light settings) to 2.8 min (60 atoms, 128 k-points) on 16 vCPUs (Intel Xeon), summing to 9.1 min.", "r²SCAN relaxation, 6 runs (spin-polarised): from 24 s (15 atoms, 200 k-points, 11 steps) to 3.7 min (60 atoms, 128 k-points, 3 steps) on 16 vCPUs (Intel Xeon), summing to 9.5 min.", "r²SCAN single point, 2 runs (15 atoms, 121 k-points, spin-polarised, light settings): 46 to 74 s each on 4 vCPUs (Intel Xeon).", "r²SCAN single point with band energies, 2 runs (15 atoms, 200 k-points, spin-polarised): 23 s (bands at 62 k-points) and 37 s (bands at 105 k-points) on 16 vCPUs (Intel Xeon).", "Together these used 5.5 vCPU-hours."]}}